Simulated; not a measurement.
{"formula": "CsSmCdSe3", "space_group": "Cmcm", "property": "the band gap in LAK, TASK, mTASK or HLE17, semilocal stand-ins for a hybrid", "method": {"name": "a meta-GGA made for gaps, starting from the crystal as relaxed in r²SCAN+rVV10", "program": "VASP 6.6.1", "settings": {"functional": "TASK"}, "run_in": "TASK", "in_general": "Each meta-GGA is self-consistent on the ground state's structure and magnetic order, without spin–orbit coupling. In our tests against measured gaps, mean errors for s–p semiconductors and wide-gap insulators were: TASK +0.1 and −0.5 eV, mTASK +0.4 and +0.5, LAK −0.2 and −2.4, HLE17 −0.3 and −1.7, and r²SCAN −0.6 and −2.5. All were low for oxides with empty d shells, and TASK averaged −0.7 in oxides and fluorides. VASP gives the levels, and our own scripts find the band edges. Any check in GPAW calls Libxc through a wrapper of our own for LAK and HLE17, and makes some of its PAW files afresh.", "caveats": ["Our PAW files hold the 4f electrons of Sm in the core, as those of a trivalent ion, so its 4f moments and levels are left out unless a method treats that shell by name."]}, "structure": {"cell": {"a": 4.306, "b": 15.795, "c": 11.225}, "sites": [["Cs", "4c", 0, 0.2572, 0.25], ["Sm", "4a", 0, 0, 0], ["Cd", "4c", 0, 0.5419, 0.25], ["Se", "4c", 0, 0.9399, 0.25], ["Se", "8f", 0, 0.3771, 0.5483]], "relaxed_in": "r²SCAN+rVV10", "starting_structure": "a measured one from the Crystallography Open Database"}, "values": {"band_gap_in_TASK_in_eV": 3.53, "excess_of_the_least_direct_gap_over_the_band_gap_in_TASK_in_eV": 0}, "notes_on_the_results": {"notes": ["Band gap in TASK, by VASP, on the structure that r²SCAN+rVV10 gave: 3.53 eV, direct, at Γ.", "Band gap in r²SCAN+rVV10 itself, by our DFT code in the ground state: 2.56 eV, direct, at Γ."]}, "run_times": {"this_calculation": ["VASP, TASK ground state and band-edge search (12 atoms, 24 k-points): 5.5 min on 16 vCPUs (Intel Xeon)."]}}